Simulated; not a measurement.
{"formula": "TaSe4", "space_group": "P4/mcc", "property": "electric field gradients and quadrupole couplings", "method": {"name": "r²SCAN", "program": "dft", "known_error": "In our tests on 74 crystals, 83 quadrupole couplings of various elements lay typically 10% from the measured ones, and within 25% four times in five, though small ones can be far off."}, "notes": ["The gradients are for atoms at rest. Vzz is the tensor's principal value of largest size. A coupling is the size of eQVzz/h, for the isotope's tabulated quadrupole moment Q (Stone, IAEA, INDC(NDS)-0833, 2021).", "Spin–orbit coupling is left out, which can move the gradients at and beside Ta. In our tests it moved some heavy elements' by next to nothing, and Bi's in Bi₂Se₃ by over half."], "caution": "Some of these results are doubtful; see the notes after them.", "structure": {"cell": {"a": 5.968, "c": 6.433}, "sites": [["Ta", "2a", 0, 0, 0.25], ["Se", "8m", 0.1338, 0.3333, 0]], "relaxed_in": "r²SCAN", "starting_structure": "a calculated one, made by putting other elements into a structure from the Materials Project or the Crystallography Open Database and relaxing it with the learned potential PET-OMat"}, "values": {"sites": {"Ta": {"Vzz_1e21_V_per_m2": -6.54, "asymmetry": 0.0, "Vzz_axis": "along c", "isotope": "181Ta", "quadrupole_coupling_size_MHz": 501, "highest_NQR_line_MHz": 107}, "Se": {"Vzz_1e21_V_per_m2": 37.1, "asymmetry": 0.17}}}, "ground_state": {"method": "r²SCAN", "program": "dft", "energy_above_hull_meV_per_atom": 46, "magnetic_order": "none"}, "notes_on_the_results": {"notes": ["By Löwdin's projections, Ta's d orbitals hold 3.89 electrons, and dxy + dx²−y² − (dxz + dyz)/2 − dz² is −0.14, with z along the axis of Vzz. These counts move charge from anions to cations, so they compare only between sites with like neighbours, and to about 0.03 electron. A positive imbalance makes Vzz more positive, but uneven p orbitals, which aren't counted, often outweigh it.", "At Se, a coarser mesh of k-points may change the gradient by up to a quarter, or by 0.04 × 10²¹ V/m² where it is small."]}, "run_times": {"this_property": ["r²SCAN single point with electric field gradients (10 atoms, 1,764 k-points): 13 s on 16 vCPUs (AMD EPYC).", "r²SCAN single point with electric field gradients (10 atoms, 810 k-points): 24 s on 4 vCPUs (AMD EPYC).", "r²SCAN single point (10 atoms, 360 k-points): 22 s on 4 vCPUs (AMD EPYC).", "Together these used 6.5 vCPU-minutes."]}}